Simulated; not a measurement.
{"series": "Ag through openings in monolayer 1H-MoSe₂", "what_changes": "the opening", "about": "These values are gathered from the members' own records, and the series may have further members that aren't given here. A pair of members is compared in the methods that have both. The methods disagree on it if two put it in opposite orders, each by more than any stated margin, and it's otherwise too close to tell if one is within that margin. Signs are counted likewise. A percentage is null where the mean size is within the margin. Agreement between methods doesn't show that they're right.", "quantities": [{"quantity": "the barrier for one neutral atom to pass through, from where it lands on the upper face (0 where it falls into the opening; a low one can hide a deep trap, as it leaves out the energy to get away), in eV", "methods_and_checks": ["Plane-wave PAW DFT in our DFT code, on a neutral, free-standing sheet. r²SCAN+rVV10 (in TaS₂ and NbS₂, rev-vdW-DF2) relaxed the minima and paths, which the learned potential PET-MAD-S 1.6 proposed, and the other functionals are single points at its structures. The barriers are unchecked, as we found no measured one for a metal's passage through a known opening. Against related measurements, mostly on supported sheets or bulk crystals, r²SCAN+rVV10 missed two of our marks. Taking a top under the free atom's energy plus 0.3 eV as passable, it gave 4 of 5 reported outcomes (3 of them inferred with DFT's help), but not the only one that was blocked, Au at bilayer silica. For K on graphene it gave a binding 46% (0.46 eV) stronger, and a height just over 7% lower, than those on graphite, against marks of 25% and 7%. It met our marks on 6 bond lengths in graphene's holes (1.2% off on average; 4 are EXAFS fits of N-doped carbon powders) and on adatoms' sites and magnetism (5 of 6 right, but not Co's site). The search can miss a lower path or minimum. A second one, with other random starts and twice the effort, moved 5 of 58 random cases' barriers by over 0.1 eV: one down by 0.4 eV (53%), and four up by 8 to 14%. Another learned potential led DFT to a barrier over 0.1 eV lower in 2 of 27 (by 4 to 5%), and to such a deeper minimum in 1 of 28 (by 7% of its binding). Cells about twice as large moved 10 barriers by 0.05 eV on average (1.5% of their mean, but 45% of the smallest), and their binding energies by up to 7%, though the cases that depend most on the k-mesh weren't among them. In 4 cases VASP, on the same structures, differed by up to 0.02 eV in the barrier (at most 8%) and up to 0.13 eV in the binding energy (29% of that one)."], "members": [{"member": "O in place of one Se of the upper face", "r²SCAN+rVV10": 3.92, "HSE06+rVV10": 3.57, "rev-vdW-DF2": 4.0, "RPBE": 4.44}, {"member": "no defect", "r²SCAN+rVV10": 4.03, "HSE06+rVV10": 3.77, "rev-vdW-DF2": 4.17, "RPBE": 4.73}, {"member": "one Mo vacancy", "note": "From above the atom relaxes as far as it does from below, so no barrier was found on the way in. What holds it back is the depth of its minimum. In r²SCAN+rVV10 the opening holds the atom 2.9 eV more tightly than the perfect sheet does, so getting away costs more than passing.", "r²SCAN+rVV10": 0.0}, {"member": "one Se vacancy in the upper face", "r²SCAN+rVV10": 4.81, "HSE06+rVV10": 4.69, "rev-vdW-DF2": 4.78, "RPBE": 4.79}, {"member": "two Se vacancies, one in each face and as close as they can be", "r²SCAN+rVV10": 2.69, "HSE06+rVV10": 2.25, "rev-vdW-DF2": 2.75, "RPBE": 3.05}, {"member": "a vacancy of one Mo and three of its Se neighbours (cut from the upper face)", "note": "In r²SCAN+rVV10 the opening holds the atom 1.9 eV more tightly than the perfect sheet does, so getting away costs more than passing.", "r²SCAN+rVV10": 0.2, "HSE06+rVV10": 0.14, "rev-vdW-DF2": 0.23, "RPBE": 0.25}, {"member": "two neighbouring empty Se columns", "note": "In r²SCAN+rVV10 the opening holds the atom 1.8 eV more tightly than the perfect sheet does, so getting away costs more than passing.", "r²SCAN+rVV10": 1.07, "HSE06+rVV10": 0.76, "rev-vdW-DF2": 1.26, "RPBE": 1.01}, {"member": "a vacancy of one Mo and all its six Se neighbours", "note": "From above the atom relaxes as far as it does from below, so no barrier was found on the way in. What holds it back is the depth of its minimum. In r²SCAN+rVV10 the opening holds the atom 3.4 eV more tightly than the perfect sheet does, so getting away costs more than passing. ", "r²SCAN+rVV10": 0.0}], "agreement": {"margin": 0.1, "all methods": {"on_each_member's_sign": {"agree": 6, "disagree": 0}, "on_each_pair's_order": {"agree": 14, "disagree": 0, "too_close_to_tell": 1}}, "HSE06+rVV10 against r²SCAN+rVV10": {"on_each_member's_sign": {"agree": 6, "disagree": 0}, "on_each_pair's_order": {"agree": 15, "disagree": 0}, "mean_difference": -0.257, "mean_absolute_difference_as_percent_of_the_mean_size": 9.2, "mean_absolute_difference_in_changes_between_members_as_percent_of_their_mean_size": 8.0}, "rev-vdW-DF2 against r²SCAN+rVV10": {"on_each_member's_sign": {"agree": 6, "disagree": 0}, "on_each_pair's_order": {"agree": 15, "disagree": 0}, "mean_difference": 0.0783, "mean_absolute_difference_as_percent_of_the_mean_size": 3.2, "mean_absolute_difference_in_changes_between_members_as_percent_of_their_mean_size": 4.4}, "RPBE against r²SCAN+rVV10": {"on_each_member's_sign": {"agree": 6, "disagree": 0}, "on_each_pair's_order": {"agree": 14, "disagree": 0, "too_close_to_tell": 1}, "mean_difference": 0.258, "mean_absolute_difference_as_percent_of_the_mean_size": 10.2, "mean_absolute_difference_in_changes_between_members_as_percent_of_their_mean_size": 17.3}}}, {"quantity": "the atom's binding energy in the deepest minimum that was found at the opening with the sheet's atoms in their places, from the free atom (positive where it binds), in eV", "methods_and_checks": ["Plane-wave PAW DFT in our DFT code, on a neutral, free-standing sheet. r²SCAN+rVV10 (in TaS₂ and NbS₂, rev-vdW-DF2) relaxed the minima and paths, which the learned potential PET-MAD-S 1.6 proposed, and the other functionals are single points at its structures. The barriers are unchecked, as we found no measured one for a metal's passage through a known opening. Against related measurements, mostly on supported sheets or bulk crystals, r²SCAN+rVV10 missed two of our marks. Taking a top under the free atom's energy plus 0.3 eV as passable, it gave 4 of 5 reported outcomes (3 of them inferred with DFT's help), but not the only one that was blocked, Au at bilayer silica. For K on graphene it gave a binding 46% (0.46 eV) stronger, and a height just over 7% lower, than those on graphite, against marks of 25% and 7%. It met our marks on 6 bond lengths in graphene's holes (1.2% off on average; 4 are EXAFS fits of N-doped carbon powders) and on adatoms' sites and magnetism (5 of 6 right, but not Co's site). The search can miss a lower path or minimum. A second one, with other random starts and twice the effort, moved 5 of 58 random cases' barriers by over 0.1 eV: one down by 0.4 eV (53%), and four up by 8 to 14%. Another learned potential led DFT to a barrier over 0.1 eV lower in 2 of 27 (by 4 to 5%), and to such a deeper minimum in 1 of 28 (by 7% of its binding). Cells about twice as large moved 10 barriers by 0.05 eV on average (1.5% of their mean, but 45% of the smallest), and their binding energies by up to 7%, though the cases that depend most on the k-mesh weren't among them. In 4 cases VASP, on the same structures, differed by up to 0.02 eV in the barrier (at most 8%) and up to 0.13 eV in the binding energy (29% of that one)."], "members": [{"member": "O in place of one Se of the upper face", "r²SCAN+rVV10": 0.95, "HSE06+rVV10": 0.8, "rev-vdW-DF2": 0.74, "RPBE": 0.1}, {"member": "no defect", "r²SCAN+rVV10": 0.84, "HSE06+rVV10": 0.73, "rev-vdW-DF2": 0.69, "RPBE": 0.16}, {"member": "one Mo vacancy", "r²SCAN+rVV10": 3.7, "HSE06+rVV10": 3.78, "rev-vdW-DF2": 3.03, "RPBE": 2.12}, {"member": "one Se vacancy in the upper face", "r²SCAN+rVV10": 2.76, "HSE06+rVV10": 2.82, "rev-vdW-DF2": 2.36, "RPBE": 1.55}, {"member": "two Se vacancies, one in each face and as close as they can be", "r²SCAN+rVV10": 2.5, "HSE06+rVV10": 2.56, "rev-vdW-DF2": 2.09, "RPBE": 1.33}, {"member": "a vacancy of one Mo and three of its Se neighbours (cut from the upper face)", "r²SCAN+rVV10": 2.77, "HSE06+rVV10": 2.81, "rev-vdW-DF2": 2.35, "RPBE": 1.62}, {"member": "two neighbouring empty Se columns", "r²SCAN+rVV10": 2.62, "HSE06+rVV10": 2.51, "rev-vdW-DF2": 2.42, "RPBE": 1.58}, {"member": "a vacancy of one Mo and all its six Se neighbours", "r²SCAN+rVV10": 4.21, "HSE06+rVV10": 3.71, "rev-vdW-DF2": 3.87, "RPBE": 3.3}], "agreement": {"margin": 0.1, "all methods": {"on_each_member's_sign": {"agree": 7, "disagree": 0, "too_close_to_tell": 1}, "on_each_pair's_order": {"agree": 22, "disagree": 0, "too_close_to_tell": 6}}, "HSE06+rVV10 against r²SCAN+rVV10": {"on_each_member's_sign": {"agree": 8, "disagree": 0}, "on_each_pair's_order": {"agree": 24, "disagree": 0, "too_close_to_tell": 4}, "mean_difference": -0.0788, "mean_absolute_difference_as_percent_of_the_mean_size": 5.5, "mean_absolute_difference_in_changes_between_members_as_percent_of_their_mean_size": 15.1}, "rev-vdW-DF2 against r²SCAN+rVV10": {"on_each_member's_sign": {"agree": 8, "disagree": 0}, "on_each_pair's_order": {"agree": 24, "disagree": 0, "too_close_to_tell": 4}, "mean_difference": -0.35, "mean_absolute_difference_as_percent_of_the_mean_size": 13.8, "mean_absolute_difference_in_changes_between_members_as_percent_of_their_mean_size": 14.1}, "RPBE against r²SCAN+rVV10": {"on_each_member's_sign": {"agree": 7, "disagree": 0, "too_close_to_tell": 1}, "on_each_pair's_order": {"agree": 24, "disagree": 0, "too_close_to_tell": 4}, "mean_difference": -1.07, "mean_absolute_difference_as_percent_of_the_mean_size": 42.2, "mean_absolute_difference_in_changes_between_members_as_percent_of_their_mean_size": 23.5}}}]}